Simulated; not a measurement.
{"formula": "CsBF4", "space_group": "Pnma", "property": "point defect", "of": {"defect": "interstitial F"}, "method": {"name": "HSE06 supercell at one k-point, with the atoms held where r²SCAN left them after a search in PBEsol, and corrected for its size", "program": "VASP 6.6.1, with our DFT code for the band gap and the permittivities, and pydefect 0.10.1 for the correction"}, "notes": ["Charges from +1 to −1 were calculated, in a supercell of 48 atoms whose images lie 9.5 Å apart. There, at one mean-value k-point, away from Γ, VASP relaxed nine defect structures with PBEsol, and then, with r²SCAN, the best at each charge that the defect held. A relaxation stops, often at its first step in the second functional, once it is predicted to gain under 4 meV more in the first or 8 meV in the second, and that gain is counted. One that runs out of steps may have up to 50 meV left. The size correction (after Kumagai and Oba) uses a static permittivity of 4.2 to 5.4 by axis.", "Each charge's spin was chosen at a k-point that splits degenerate levels, and in PBEsol unless another came close there, so a higher one may be the true one. Only its likeliest places were calculated, so a lower one may have been missed. Only the nearest neighbours are listed, so longer bonds may be left out.", "The remaining notes are on the crystal's structure and ground state.", "The gap of a halide in r²SCAN is typically 25 to 35% too narrow, by our tests."], "caution": "Some of these results are doubtful; see the notes after them.", "structure": {"cell": {"a": 9.73, "b": 5.702, "c": 7.653}, "sites": [["Cs", "4c", 0.1967, 0.25, 0.1559], ["B", "4c", 0.0406, 0.25, 0.7047], ["F", "4c", 0.1237, 0.25, 0.556], ["F", "4c", 0.4013, 0.25, 0.8405], ["F", "8d", 0.0693, 0.0494, 0.806]], "relaxed_in": "r²SCAN", "starting_structure": "a measured one from the Crystallography Open Database"}, "values": {"host_band_gap_eV": 10.04, "stable_charges": [1, 0, -1], "transition_levels": [{"charges": "+1/0", "above_valence_band_eV": 0.48, "below_conduction_band_eV": 9.56}, {"charges": "0/-1", "above_valence_band_eV": 3.64, "below_conduction_band_eV": 6.4}]}, "ground_state": {"method": "r²SCAN", "program": "our DFT code", "energy_above_hull_meV_per_atom": 0, "magnetic_order": "none"}, "notes_on_the_results": {"notes": ["VASP then ran HSE06 on three of the defect's structures and on the perfect cell, with the atoms held. Those are the states that were stable in r²SCAN or might become so, and the hybrid hasn't tested any other charge. The valence-band top is the perfect cell's highest level, moved by r²SCAN's step from its k-point to the true top, and the gap of 10.0 eV is HSE06's by our DFT code.", "As the Fermi level rises through the gap, the defect's charge goes from +1 to 0, then −1. (+1/0) lies 0.48 eV above the valence-band top and 9.56 eV below the conduction-band bottom. (0/−1) lies 3.64 eV above the valence-band top and 6.40 eV below the conduction-band bottom.", "Counting from the valence-band top, the study from r²SCAN's energies, in the same gap, has (+1/0) at 0.84 eV; (0/−1) at 3.71 eV.", "At a charge of −1, it has 6 F at 2.73 to 3.10 Å, 4 Cs at 2.76 to 3.01 Å and 1 B at 3.21 Å. At a charge of 0, with one unpaired electron and 78% of the atoms' spin on one F, it has 2 F at 2.11 to 2.19 Å, and 2 F atoms have moved 0.9 to 1.1 Å away from it. At a charge of +1, it has 2 F at 1.71 Å, and 3 F atoms have moved 0.7 to 0.8 Å off their sites.", "At a charge of +1, HSE06 leaves a force of 0.8 eV/Å, net of any in the perfect cell, on an atom, so that state might gain up to some tenths of an eV by relaxing.", "At a charge of −1 at least one starting structure didn't settle, or rearranged the whole cell, and is left out.", "In the study in r²SCAN, the last hole at a charge of +1 is bound hardly more deeply, if at all, than one that traps itself in the perfect crystal, which gains 1.95 eV with its self-interaction avoided. So it may belong or pass to the host, and that charge may not be stable. HSE06 often makes so wide a gap too narrow, by a few tenths of an eV or, in the widest, by over 2 eV, so levels may lie further from one edge or both than is given, and one just inside the true gap may be missed.", "The remaining notes are on the crystal's structure and ground state.", "Learned potentials relaxed some other structures of this formula and put them higher, and DFT didn't calculate them, so one may still be lower."], "on_the_method": {"known_error": "This sort of defect wasn't checked systematically, but donors' levels deeper than 0.1 eV were 0.3 eV from measured ones on average, and anion vacancies' 0.5 eV."}}, "run_times": {"this_property": ["Our DFT code, r²SCAN single point (24 atoms, 24 k-points): 24 s on 4 vCPUs (Intel Xeon).", "Our DFT code, HSE06 single point (24 atoms, 18 k-points): 45 s on 16 vCPUs (AMD EPYC).", "Our DFT code, r²SCAN single point with band energies (24 atoms, 54 k-points, bands at 4 k-points): 34 s on 4 vCPUs (Intel Xeon).", "Our DFT code, r²SCAN DFPT Γ-point phonons, permittivity and Born charges with their ground state (24 atoms, 24 k-points, further k-points of its own for the field's response): 32 s on 16 vCPUs (AMD EPYC).", "pydefect, finite-size charge corrections, 11 runs: 2 s each on 4 vCPUs, summing to 22 s.", "Its runs, timed or not, include those on the perfect crystal, and the semilocal search for the defect's structures."]}}